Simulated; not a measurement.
{"formula": "C9H7ClN2S2", "space_group": "P2_1", "property": "spin–orbit splittings at the band edges", "method": {"name": "r²SCAN with spin–orbit coupling", "program": "dft", "known_error": "In our tests on 11 semiconductors with no atom heavier than tellurium, r²SCAN's split-off energies were typically 5% under the measured ones (in Carrier and Wei, arXiv:cond-mat/0403409), while its gaps are usually too narrow, and its spin splittings have had only one test against measurement (Sakano et al., arXiv:1205.3005)."}, "notes": ["The bands, and so the gap, were made self-consistent with spin–orbit coupling, with no atom moved.", "Coordinates of k are in the reciprocal axes of the conventional cell."], "caution": "The crystal's structure or ground state is in some doubt; see the notes after the results.", "structure": {"cell": {"a": 3.802, "b": 22.771, "c": 5.917, "beta": 102.98}, "sites": [["C", "2a", 0.0102, 0, 0.2033], ["C", "2a", 0.2625, 0.0865, 0.1967], ["C", "2a", 0.2683, 0.4357, 0.0753], ["C", "2a", 0.291, 0.0842, 0.4321], ["C", "2a", 0.2653, 0.8092, 0.5946], ["C", "2a", 0.2855, 0.7837, 0.8073], ["C", "2a", 0.4407, 0.3818, 0.1556], ["C", "2a", 0.4562, 0.1277, 0.6121], ["C", "2a", 0.4225, 0.8654, 0.6166], ["H", "2a", 0.139, 0.7883, 0.4326], ["H", "2a", 0.2398, 0.4674, 0.2086], ["H", "2a", 0.255, 0.1477, 0.6945], ["H", "2a", 0.3674, 0.1225, 0.1119], ["H", "2a", 0.3392, 0.6071, 0.2509], ["H", "2a", 0.4379, 0.8936, 0.4716], ["H", "2a", 0.4173, 0.6627, 0.4678], ["N", "2a", 0.1047, 0.0401, 0.0684], ["N", "2a", 0.1547, 0.447, 0.8568], ["S", "2a", 0.1144, 0.0184, 0.4959], ["S", "2a", 0.5052, 0.3271, 0.9649], ["Cl", "2a", 0.1271, 0.7158, 0.8563]], "relaxed_in": "r²SCAN+rVV10", "starting_structure": "a measured one from the Crystallography Open Database"}, "values": {"r²SCAN_gap_without_the_coupling_eV": 1.87, "r²SCAN_gap_with_the_coupling_eV": 1.87, "valence_top_at": "near k = (0.42, 0, −0.19)", "conduction_bottom_at": "zone-boundary point k = (0.5, 0, 0)", "valence_spin_splitting_meV": 0, "conduction_spin_splitting_meV": 0, "conduction_spin_splitting_coefficient_α_eV_Å": "under 0.05"}, "ground_state": {"method": "r²SCAN+rVV10", "program": "dft", "energy_above_hull_meV_per_atom": 323, "magnetic_order": "none"}, "notes_on_the_results": {"notes": ["Without the coupling, neither edge is a threefold level that lies clear of the other bands, so no split-off energy is given.", "Spins at the valence edge: the band's two branches lie within 1 meV of each other. The edge is a valley away from the k-points at which time reversal makes them meet, so it has no linear coefficient.", "Spins at the conduction edge: the band's two branches lie within 1 meV of each other. Near the zone-boundary point k = (0.5, 0, 0) they have no splitting that is linear in k, or one with a coefficient under 0.05 eV Å.", "The remaining notes are on the crystal's structure and ground state.", "Its volume ends 7% smaller than in the measured structure from which it began. The calculation leaves out thermal and zero-point expansion.", "In our tests on crystals of molecules, so narrow a gap in r²SCAN+rVV10 was typically 25 to 40% narrower than HSE06's, which may itself be too narrow."]}, "run_times": {"this_property": ["r²SCAN single point (42 atoms, 21 k-points): 31 s on 4 vCPUs (Intel Xeon).", "r²SCAN single point (42 atoms, 80 k-points): 22 s on 16 vCPUs (AMD EPYC).", "r²SCAN single point with band energies, 3 runs (42 atoms, 21 k-points): from 15 s (bands at 22 k-points) to 27 s (bands at 92 k-points) on 16 vCPUs, summing to 59 s.", "r²SCAN+SOC single point with band energies (42 atoms, 21 k-points, with a search for the band edges over many further k-points): 94 s on 16 vCPUs (AMD EPYC).", "Together these used 49 vCPU-minutes."]}}